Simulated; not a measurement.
{"film": "amorphous InGaZnO₄ (cooled at 270 K/ps)", "defect": "an added water molecule", "series": "Water molecules in amorphous InGaZnO₄ (cooled at 270 K/ps), from site to site", "method": "Plane-wave PAW DFT in our DFT code, at the one k-point (¼, ¼, ¼) and at the film's own fixed lattice. r²SCAN found the structures, with the middle of a smooth cutoff at 330 eV in the searches and then at 540 eV. HSE06, DD-PBE0 and HISS are single points at those structures, at 510 eV. DD-PBE0 has 1/ε∞ = 0.279 of exact exchange, by the film's calculated ε∞, and HISS is a double range-separated hybrid. An even number of electrons was relaxed without spin, and then tested for a lower magnetic state in r²SCAN, but not in the hybrids. \"HSE06, relaxed\" is no single point, but has each structure converged again in HSE06. At each charge DFT relaxed starting structures about the site. Where a first round of those gave a form of the wanted sort, with an even number of electrons, a learned potential proposed more. The lowest form of that sort was taken, which needn't be the lowest in the cell. Where hops were searched, it then settled, step by step, into any lower minimum that it reaches with its charge kept, either over less than 0.2 eV or, if that minimum is no hop away, by a way no higher than its lowest hop. The film wasn't annealed about it. Only the neutral molecule was searched, whole or split into two hydroxyls. For those, each H in turn was also tried on every O within 6 Å of the chosen one, so they needn't be neighbours. The first starts lay within about 3.5 Å of the chosen O, and were followed wherever they relaxed to. No dispersion correction was added, which would lower a molecule's energy in the film. Its turning and rattling are treated as harmonic vibrations, which is crude in a wide void. A formation energy counts from the free molecule at rest. The edges are from a 2×2×2 mesh through Γ. Electrons that spread over more than a quarter of the atoms are the band's, and give no value. Atoms' charges and spins, lengths and harmonic wavenumbers are r²SCAN's, the last with all but the defect's own atoms held. A free energy adds the ideal gases, those atoms' modes and an O₂'s spin states, less the chosen O's three modes for each O of the film that those atoms include or replace, and no other change in the film's vibrations or edges. To see whether the glass itself had relaxed, each of r²SCAN's forms was undone and relaxed, which can miss a gain. A form one hop away wasn't, and may include one. It's the end of a hop that was recorded, and others may end lower. In, Ga and Zn count as bonded to O, F or N within 2.65, 2.35 and 2.5 Å, and to Cl within 0.35 more. Two anions are bonded within 2.1 Å, or 2.3 with Cl. A metal's count of O leaves out an added O₂. Its bond to O is broken or made if it passes that length by 0.15 Å on both sides. Coordinates are in Å from the middle of the defect's anions, or from the O that has most of a lone hole, as are a form's distances to the chosen site and to other forms. The film's change leaves out any atom that is added or taken out, with its bonds.", "film's_making": "The film is modelled by 8 cubic, periodic and stoichiometric cells of 168 atoms, with no surface and no hydrogen of their own. A learned potential cooled each from a melt, at 270 K/ps from 1,900 to 700 K, at no pressure. r²SCAN relaxed the cells to zero pressure, though a cube keeps a shear stress of about 1 GPa, and aged them: it put a vacancy (neutral, and +2) or a proton at each O, or a hydride beside each metal atom, relaxed, undid that and relaxed again, and kept any form that was over 0.04 eV lower with no O–O or metal–metal bond. A wider search can still find lower ones. A sputtered or ALD film isn't made so, and its structure may differ.", "known_errors": "At 30 sites of ten such defects in three compositions, r²SCAN's search was repeated with up to twice the starts and other random shakes. Of their 55 forms, 51 kept their energy within 0.05 eV. The other four differed by 0.3 to 0.5 eV (20 to 35% of r²SCAN's mean gap), two each way, so a search can miss a lower form. In cells four times as large, relaxed again in r²SCAN at the lower cutoff and with no new search, 55 formation energies moved by 0.13 eV, and 39 levels by 0.12 (root mean squares; both about 9% of that gap). Those of charged added O, of two holes and of two trapped electrons moved by up to 0.5. At the same structures, 16 r²SCAN levels differed in VASP by 0.04 eV, and 47 formation energies by 0.08 (root mean squares; 3 and 6% of that gap).", "lab_check": "No energy or level of this defect in an amorphous film was compared with a measurement, so those and their trends with composition are unchecked. In crystals, the enthalpies of making Zn(OH)₂, GaOOH and In(OH)₃ from their metals' oxides and water vapour were compared with measured ones, at 298 K and with r²SCAN's harmonic modes. HSE06's were 20% off (0.14 eV for each H₂O; a root mean square), within our bar of 0.2 eV, DD-PBE0's 19%, HISS's 18% and r²SCAN's 6%. HSE06's changes between metals were off by 97% of the measured changes (0.2 eV), which misses our bar of 50%, mostly as it binds GaOOH's water too weakly. The other hybrids' were about as far off, and r²SCAN's by 25%.", "cell": {"atoms": "In24 Ga24 Zn24 O96", "side_Å": 12.91, "film's_density_g/cm³": 5.75}, "site": "cell 5, site 120, an O that was chosen beside its cell's widest void, though its defect then led to a lower form of the cell", "cell's_gap_eV": {"r²SCAN": 1.36, "HSE06": 2.47, "DD-PBE0": 3.44, "HISS": 3.37, "HSE06, relaxed": 2.52}, "charges": [{"charge": "0", "starting_structures": "172", "it_is": "two hydroxyls", "its_anions": [{"atom": "O", "its_metals_(and_how_many_O_each_has)": "Ga at 1.99 Å (5 O), Zn at 2.02 Å (5 O), Zn at 2.03 Å (4 O)", "Bader_charge_e": -1.31}, {"atom": "O", "its_metals_(and_how_many_O_each_has)": "Ga at 2.03 Å (5 O), In at 2.26 Å (6 O), In at 2.46 Å (6 O)", "Bader_charge_e": -1.32}], "hydrogen": [{"nearest_O_Å": 0.989, "next_O_Å": 1.74, "between_those_O_Å": 2.71, "nearest_O's_metals": "Ga at 2.03 Å (5 O), In at 2.26 Å (6 O), In at 2.46 Å (6 O)", "other_H_Å": 6.484, "Bader_charge_e": 0.62}, {"nearest_O_Å": 1.032, "next_O_Å": 1.49, "between_those_O_Å": 2.51, "nearest_O's_metals": "Ga at 1.99 Å (5 O), Zn at 2.02 Å (5 O), Zn at 2.03 Å (4 O)", "other_H_Å": 6.484, "Bader_charge_e": 0.63}], "from_the_chosen_site_Å": 2.85, "film's_change": {"furthest_move": "O by 0.88 Å", "move_over_0.5_Å": "1 O"}, "atoms_within_3.5_Å_xyz": "O 1.34 -0.22 -0.11; Zn 0.42 -1.77 0.56; In 0.94 1.84 -0.65; O -1.37 -1.97 -0.05; O 0.16 -0.76 2.31; O -0.16 0.76 -2.31; Zn 1.42 0.80 2.10; O -0.84 2.63 0.37; In 1.84 -0.65 -2.09; H -0.68 1.55 -2.61; O 2.41 2.00 0.96; Ga -1.35 0.29 3.06; H 0.63 -1.18 3.12; O 0.25 -1.87 -2.90", "its_own_atoms'_wavenumbers_cm⁻¹": [3238, 2436, 1293, 1242, 1131, 658, 484, 414, 404, 359, 355, 196], "formation_energy_eV": {"r²SCAN": -1.68, "HSE06": -1.35, "DD-PBE0": -1.39, "HISS": -1.46, "HSE06, relaxed": -1.34}, "to_add_for_a_free_energy_eV": {"against": "0.01 bar of H₂O", "100 °C": 0.84}, "lowest_form_of_the_other_sort": {"it_is": "a whole molecule", "its_anions": [{"atom": "O", "its_metals_(and_how_many_O_each_has)": "In at 2.25 Å (6 O)", "Bader_charge_e": -1.28}], "hydrogen": [{"nearest_O_Å": 1.002, "next_O_Å": 1.58, "between_those_O_Å": 2.54, "nearest_O's_metals": "In at 2.25 Å (6 O)", "other_H_Å": 1.607, "Bader_charge_e": 0.64}, {"nearest_O_Å": 0.98, "next_O_Å": 1.92, "between_those_O_Å": 2.9, "nearest_O's_metals": "In at 2.25 Å (6 O)", "other_H_Å": 1.607, "Bader_charge_e": 0.63}], "from_the_chosen_site_Å": 2.47, "film's_change": {"furthest_move": "O by 0.25 Å"}, "its_own_atoms'_wavenumbers_cm⁻¹": [3449, 2957, 1616, 935, 769, 678, 338, 264, 210], "formation_energy_eV": {"r²SCAN": -0.84, "HSE06": -0.53, "DD-PBE0": -0.56, "HISS": -0.66, "HSE06, relaxed": -0.53}, "to_add_for_a_free_energy_eV": {"against": "0.01 bar of H₂O", "100 °C": 0.84}}}], "two_hydroxyls_over_the_whole_molecule_eV": {"r²SCAN": -0.84, "HSE06": -0.82, "DD-PBE0": -0.82, "HISS": -0.8, "HSE06, relaxed": -0.81}, "notes": ["Adding this defect and undoing it lowered the cell by 0.14 eV in r²SCAN, so the search began again from the lower cell, in which the chosen O may have moved, and all values are counted from that."], "note_on_the_runs": "A run of rough relaxations has up to four, with the time of all and the steps of the longest.", "run_times": ["rough r²SCAN relaxations of a search, in our DFT code, 93 runs (168 to 171 atoms): 55 to 2,422 s each on 4 vCPUs (AMD EPYC, Intel Xeon).", "relaxations with a learned potential, and not DFT, 2 runs (171 atoms): 5 to 7 s each on one shared H100.", "r²SCAN relaxation and single point, in our DFT code, 4 runs (168 to 171 atoms): 245 to 537 s each on 8 vCPUs (AMD EPYC, Intel Xeon).", "single points in HSE06, DD-PBE0, HISS, with the search for lower states, in our DFT code, 3 runs (168 to 171 atoms): 41 to 64 s each on one H100.", "HSE06 relaxation and single point, in our DFT code, 3 runs (168 to 171 atoms): 24 to 39 s each on one H100.", "r²SCAN force constants by finite differences, in our DFT code, 3 runs (168 to 171 atoms): 471 to 1,957 s each on 8 vCPUs (AMD EPYC, Intel Xeon).", "the molecule H₂O in each method, with its modes, in our DFT code (3 atoms): 603 s on 8 vCPUs (Intel Xeon).", "rough r²SCAN relaxations of a search, in our DFT code (168 atoms): 64 s on 8 vCPUs (AMD EPYC).", "single points in r²SCAN, HSE06, DD-PBE0, HISS, with the search for lower states, in our DFT code (168 atoms): 124 s on one H100.", "single points in HSE06, with the search for lower states, in our DFT code (168 atoms): 46 s on one H100."]}